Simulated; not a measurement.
{"formula": "SnTe2Se", "space_group": "Cmcm", "property": "Bader charges", "method": {"name": "r²SCAN+rVV10, with Bader's analysis of the density", "program": "our DFT code", "known_error": "In our tests on over 100 crystals, our DFT code's and VASP's mean charges of an element differed by 0.01 e in the median, and by about 0.3 e at most, in perchlorates, where our DFT code's match a calculation with all the electrons."}, "notes": ["A Bader charge is not an oxidation state: in a salt it's usually smaller, and in an alloy it also counts how the atoms share the space.", "Our own script averages the atoms' charges, and gives any maximum of the density on a bond between two like atoms of a non-metal or metalloid to those atoms.", "Electrons between the atoms, as in an electride, count as an atom's unless the density has a maximum there.", "The values leave out spin–orbit coupling."], "values": {"mean_charges_e": {"Sn": 0.93, "Te": -0.03, "Se": -0.86}, "mean_basin_volumes_Å3": {"Sn": 23.5, "Te": 33.9, "Se": 30.9}}, "structure": {"cell": {"a": 4.122, "b": 28.124, "c": 4.214}, "sites": [["Sn", "4c", 0, 0.1989, 0.25], ["Te", "4c", 0, 0.0813, 0.25], ["Te", "4c", 0, 0.4441, 0.25], ["Se", "4c", 0, 0.3001, 0.25]], "relaxed_in": "r²SCAN+rVV10", "starting_structure": "a calculated one from the Alexandria database"}, "ground_state": {"method": "r²SCAN+rVV10", "program": "our DFT code", "energy_above_hull_meV_per_atom": 69, "magnetic_order": "none"}, "run_times": {"this_property": ["Our DFT code, r²SCAN+rVV10 single point with Bader charges (8 atoms, 480 k-points): 14 s on 16 vCPUs (AMD EPYC)."]}}